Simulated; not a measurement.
{"property": "adsorption energy", "adsorbate": "H2O", "adsorbate_name": "water", "adsorbate_formula": "H2O", "surface": "bare Cu₂O(111)", "series": ["Adsorption of the hydrides of C, N, O and F on bare Cu₂O(111), changing the element", "Adsorption of water and the alcohols, ROH, on bare Cu₂O(111), changing the group R", "Adsorption of OHx on bare Cu₂O(111), changing the number of H", "Adsorption of oxidants on bare Cu₂O(111), changing the oxidant", "Adsorption of H2O on bare oxides, changing the oxide"], "definition": "The energy of the slab with one adsorbate, less those of the relaxed clean slab and the free adsorbate, so that a negative one means binding. It has no zero-point, thermal or spin–orbit term.", "method": "Plane-wave PAW DFT, with a dipole correction and Gaussian smearing of 0.01 eV, extrapolated to none. r²SCAN+rVV10 relaxed the slabs at a cutoff of 570 eV with the Γ point. rev-vdW-DF2, RPBE-D3, HSE06-D3 and ωB97M-V are self-consistent single points on those structures, at 510 eV (570 for ωB97M-V). D3 is the dftd3 library's, with zero damping for RPBE and Becke–Johnson damping for HSE06. The free adsorbate is in a box, at Γ. The DFT code's cutoffs are the middle of a smooth edge, and its single points have its search for lower electronic states. The slab's runs have no spin, and that with the adsorbate was tested for a magnetic state.", "slab": "The slab was cut from the bulk crystal, with 4 trilayers, of which the lowest 2 are held. Its back is bare and relaxed. Its cell has 32 O and 64 Cu, and one adsorbate on one side, which is 0.81 per nm².", "search": "The learned potential PET-MAD with D3 proposed poses from 80 starts and 24 further moves. DFT took a few steps in 10 trials, and went on to relax 4. The search was for the whole molecule, and didn't look for its reactions, whose products may lie much lower. Starts were put in contact, so a barrier may lie between the gas and a structure here.", "known_errors": "Against 25 measured energies of small molecules on bare MgO, TiO₂ and ZnO, r²SCAN+rVV10 passed our check. It missed them by 0.12 eV on average (20% of their mean), always binding too strongly, and changes between like cases by 0.08 eV (23%). The other methods' errors in the energies were 9% in rev-vdW-DF2, 17% in RPBE-D3, 24% in HSE06-D3 and 19% in ωB97M-V. In 76 adsorptions of molecules on silicon and, less often, its oxide and nitride, mostly weak ones, the mean differences from our values corrected to CCSD(T) were 8% (0.05 eV) for r²SCAN+rVV10, 10% for rev-vdW-DF2, 12% for ωB97M-V, 15% for RPBE-D3 and 17% for HSE06-D3. In 70 random cases, two searches that were at least as thorough as this one differed by over 0.05 eV in five (by up to 1.2 eV, or about 50%), and in a sixth only one of them found a minimum with the molecule whole. So a lower structure is missed in a few per cent or more. In 25 cases, 1.3 to 2 times the area moved the energy by 0.02 eV on average (1%), and 0.19 at most. In 27 cases on nine crystalline faces, a slab half as thick again moved it by 0.01 eV on average (1%) and 0.08 at most, but on rutile TiO₂(110) the thickness moved it by up to 0.3 eV (12%).", "notes": ["This is the stoichiometric face, whose singly bonded Cu have sunk sideways, 1.6 Å from their sites, and move easily. A face without them may be more stable, and wasn't tried.", "Relaxed again without the adsorbate, the slab ended 0.12 eV below its first form in r²SCAN+rVV10, and the energies count from that lower one. The search was then made again on the lowered slab, and its counts are of that second one."], "adsorption_energy_eV": {"r²SCAN+rVV10": -1.04, "rev-vdW-DF2": -0.91, "RPBE-D3": -0.92, "HSE06-D3": -1.07, "ωB97M-V": -1.21}, "agreement": "The 5 functionals agree on the sign. They span 0.30 eV, or 29% of r²SCAN+rVV10's value.", "log10_of_the_desorption_rate_per_s": {"about": "Only an estimate, which takes the binding energy for the barrier. Its prefactor of 1e15 per second is assumed, and could be off by two or three powers of ten. Each 0.1 eV of error in the energy is about another, and r²SCAN+rVV10 mostly binds too strongly, so the true rate is probably higher, and may lie outside the range. A reaction may come first.", "150 °C": {"r²SCAN+rVV10": 3, "range_over_the_functionals": [1, 4]}, "300 °C": {"r²SCAN+rVV10": 6, "range_over_the_functionals": [4, 7]}}, "in_r²SCAN+rVV10": {"geometry": {"about": "A bond here is a distance within 0.4 Å of the sum of two covalent radii, or 0.3 Å with H.", "binding": "Its O is bonded to 1 Cu of the surface. It donates 1 hydrogen bond.", "bonds_to_the_surface": {"adsorbate O (which had bonds to 2 H) to surface Cu (which had bonds to 1 O)": {"ang": [1.94], "bond_index_ICOBI": [0.26]}}, "hydrogen_bonds_ang": [{"adsorbate O–H···O": 1.95}], "height_of_its_lowest_O_over_the_outermost_O_ang": 1.24, "its_most_changed_bonds_free_and_adsorbed_ang": {"O–H": [[0.96, 0.986], [0.96, 0.966]]}, "angles_free_and_adsorbed_deg": {"at its bonded O": [[104.4], [107.4]]}, "largest_move_in_the_slab_but_for_H_ang": {"Cu": 0.73}, "shortest_distance_to_its_periodic_images_ang": 10.5}, "parts_of_the_energy_eV": {"straining_the_slab": 0.4, "straining_the_adsorbate": 0.03, "joining_the_two_in_those_shapes": -1.47}, "rVV10's_term_within_the_whole_eV": -0.12, "bader_charges_e": {"net_on_the_adsorbate's_atoms": 0.07, "at_its_closest_bonds_before_and_after": {"adsorbate O (which had bonds to 2 H)": [-1.14, -1.18], "surface Cu (which had bonds to 1 O)": [0.33, 0.57]}}, "dipole_of_the_free_adsorbate_debye": 1.84, "shift_of_the_vacuum_level_on_adsorption_eV": -0.42, "vibrations": {"about": "Harmonic and unscaled. The slab is fixed but for atoms bonded to the adsorbate (unless 6.5 or more times as heavy as their partner), so some modes are partly the slab's. The zero-point change is with all of it fixed. The adsorbed list has only modes with over 12% of their kinetic energy on the adsorbate. Modes against the surface are rough, and those under 100 cm⁻¹ aren't listed.", "free_per_cm": [3914, 3808, 1639], "adsorbed_per_cm": [3765, 3370, 1601, 810, 600, 430, 376, 203, 141, 117], "change_of_zero_point_energy_on_adsorption_eV": 0.11}, "structure": {"about": "In Å, from the slab's nearest atom, with z along the outward normal.", "cell_ang": [[11.965, 0.0, 0.0], [-5.982, 10.362, 0.0], [0.0, 0.0, 26.0]], "adsorbate": ["O -0.47 -0.36 1.84", "H -1.29 -0.91 1.76", "H 0.19 -0.91 2.29"], "nearest_atoms_of_the_slab": ["Cu 0.00 0.00 0.00", "O -2.65 -1.62 0.56", "Cu -1.27 -2.55 -0.20", "Cu -2.71 0.04 -0.20", "Cu 1.71 -2.17 -0.14", "O 2.90 -1.03 0.60", "Cu -4.27 -2.20 -0.01", "O 0.36 -3.41 -0.44", "O 0.34 0.42 -1.76", "O -2.79 1.87 -0.43", "Cu 2.90 0.66 0.01"]}}, "orbital_levels_from_the_vacuum_eV": {"about": "A thin slab's edges differ from a thick crystal's, and may be those of either face. An empty level within 1.2 eV of the vacuum is left out.", "r²SCAN+rVV10": {"free_adsorbate": {"highest_filled": -7.59}, "clean_slab_on_the_mesh": {"highest_filled": -5.03, "lowest_empty": -4.17}, "with_the_adsorbate_on_the_mesh": {"highest_filled": -4.6, "lowest_empty": -3.7, "shares_of_those_on_the_adsorbate": [0.0, 0.0]}}, "HSE06": {"free_adsorbate": {"highest_filled": -8.68}, "clean_slab_on_the_mesh": {"highest_filled": -5.62, "lowest_empty": -3.61}, "with_the_adsorbate_on_the_mesh": {"highest_filled": -5.23, "lowest_empty": -3.17, "shares_of_those_on_the_adsorbate": [0.0, 0.01]}}}, "runs_below": "They are those on the slab with its adsorbate, and any that ran out of memory. The references' had like inputs, and are left out with their warnings. The first steps were stopped after six on purpose, which the DFT code can call a failure.", "run_times": ["search for poses with the learned potential PET-MAD-S 1.6.0 and D3, 2 runs (99 atoms): 577 to 734 s each on 16 vCPUs (AMD EPYC).", "r²SCAN+rVV10 first steps from several poses in the DFT code, 5 runs (99 atoms): 297 to 512 s each on 8 vCPUs (AMD EPYC, Intel Xeon).", "r²SCAN+rVV10 relaxation, 5 runs (99 atoms): 88 to 180 s each on 8 vCPUs (AMD EPYC, Intel Xeon).", "r²SCAN+rVV10 forces at displaced structures, for vibrations, in the DFT code, 2 runs (99 atoms): 634 to 825 s each on 8 vCPUs (AMD EPYC).", "r²SCAN+rVV10 single point, 4 runs (99 atoms): 159 to 412 s each on 8 vCPUs (AMD EPYC).", "rev-vdW-DF2 and RPBE single points (99 atoms): 52 s on 8 vCPUs (AMD EPYC).", "HSE06 single point (99 atoms): 13 s on one H200.", "ωB97M-V single point (99 atoms): 25 s on one H200."]}